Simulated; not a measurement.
{"formula": "AgVF6", "space_group": "C2/m", "property": "surface energy and band edges", "of": {"face": "(0 1 1)", "termination": "half a plane of F, with F at 1.51 Å, half a plane of F at 1.66 Å and AgV at 1.77 Å beneath it as cut"}, "method": {"name": "r²SCAN on a slab", "program": "dft"}, "notes": ["The cut isn't flat, but goes round some atoms.", "The cut breaks 9.6 Ag–F (2.37 to 2.44 Å) bonds per nm², for the two new faces together.", "The slab is bare and stoichiometric. A learned potential (PET-OMat) chose its cut and starting positions, from which r²SCAN relaxed it.", "The remaining notes are on the crystal's structure and ground state.", "r²SCAN puts Cu's and Ag's filled d levels too high, so such a compound's gap is typically 1 to 2 eV too narrow, and can close."], "caution": "Some of these results are doubtful; see the notes after them.", "structure": {"cell": {"a": 8.079, "b": 6.165, "c": 5.184, "beta": 116.81}, "sites": [["Ag", "2a", 0, 0, 0], ["V", "2d", 0, 0.5, 0.5], ["F", "4i", 0.271, 0, 0.4714], ["F", "8j", 0.0702, 0.2954, 0.7736]], "relaxed_in": "r²SCAN", "starting_structure": "a calculated one, made by putting other elements into a structure from the Materials Project or the Crystallography Open Database and relaxing it with the learned potential PET-OMat", "slab": {"atoms": 56, "thickness_A": 13.0, "surface_cell": {"a": 8.05, "b": 8.08, "gamma": 73.1}}}, "values": {"surface_energy_J_per_m2": null, "ionisation_energy_eV": null, "electron_affinity_eV": null}, "ground_state": {"method": "r²SCAN", "program": "dft", "energy_above_hull_meV_per_atom": 9, "magnetic_order": "none"}, "notes_on_the_results": {"notes": ["More than 3.5 Å below the face, neighbouring atoms move 0.8 Å against each other as the slab relaxes, so it may no longer be a piece of this crystal. So its figures are unreliable, and none is given as a value.", "The remaining notes are on the crystal's structure and ground state.", "The crystal's relaxation moved far from the starting structure.", "The crystal lies 9 meV per atom above another structure of this formula, one from Alexandria in space group R-3."], "on_the_method": {"known_error": "None applies, since it gives no value."}}, "run_times": {"this_property": ["The learned potential PET-OMat, first guess at the structure, which DFT may not use (8 atoms): 10 s on 4 vCPUs (AMD EPYC).", "The learned potential PET-OMat, screening and relaxations of candidate slabs, 3 runs (at most 128 atoms): from 86 s (1 face) to 10 min (13 faces) on 16 vCPUs (AMD EPYC), summing to 16 min.", "r²SCAN relaxation in a fixed cell, 3 runs (cell with vacuum): from 21 s (32 atoms, 12 k-points, 8 steps) to 38 s (56 atoms, 4 k-points, 9 steps) on 16 vCPUs (AMD EPYC), summing to 97 s.", "r²SCAN single point, 4 runs: from 8 s (8 atoms, 112 k-points) to 40 s (32 atoms, 16 k-points, cell with vacuum) on 4 vCPUs (AMD EPYC), summing to 66 s.", "r²SCAN single point, 2 runs (cell with vacuum): 13 s (32 atoms, 16 k-points) and 19 s (56 atoms, 9 k-points) on 16 vCPUs (AMD EPYC).", "r²SCAN single point with band energies, 2 runs (8 atoms, bands at 1 k-point): 6 s (60 k-points) and 7 s (147 k-points) on 4 vCPUs (AMD EPYC).", "HSE06 single point with band energies (8 atoms, 147 k-points, bands at 6 k-points): 15 s on 16 vCPUs (AMD EPYC).", "Together these used 5.0 vCPU-hours.", "These runs were for 3 cuts of its faces together."]}}